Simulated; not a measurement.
{"formula": "Li3SrCrN3", "space_group": "R-3", "property": "electric field gradients and quadrupole couplings", "method": {"name": "r²SCAN", "program": "dft", "known_error": "In our tests on 74 crystals, none a known magnet or with a U, 83 quadrupole couplings lay typically 10% from the measured ones, but small ones can be far off, and in four salts with nearly degenerate d orbitals Fe's Mössbauer splittings were mostly 1.6 to 3 times too large."}, "notes": ["The gradients are for atoms at rest. Vzz is the tensor's principal value of largest size. A coupling is the size of eQVzz/h, for the isotope's tabulated quadrupole moment Q (Stone, IAEA, INDC(NDS)-0833, 2021).", "The remaining notes are on the crystal's structure and ground state.", "r²SCAN can choose the wrong magnetic order, or give one to a crystal that really has none.", "r²SCAN puts the magnetic metals Cr, Fe and Co too low in energy beside many of their compounds, so this crystal's energy above the hull may be too high."], "caution": "Some of these results are doubtful; see the notes after them.", "structure": {"cell": {"a": 5.805, "c": 18.98}, "sites": [["Li", "18f", 0.0245, 0.3912, 0.3692], ["Sr", "6c", 0, 0, 0.1626], ["Cr", "6c", 0, 0, 0.4362], ["N", "18f", 0.005, 0.2935, 0.5906]], "relaxed_in": "r²SCAN", "starting_structure": "a calculated one from the Open Quantum Materials Database"}, "values": {"sites": {"Li": {"Vzz_1e21_V_per_m2": -0.11, "asymmetry": 0.82, "isotope": "7Li", "quadrupole_coupling_size_MHz": 0.106, "highest_NQR_line_MHz": 0.059}, "Sr": {"Vzz_1e21_V_per_m2": -5.84, "asymmetry": 0.01, "isotope": "87Sr", "quadrupole_coupling_size_MHz": 43.1, "highest_NQR_line_MHz": 7.18}, "Cr": {"Vzz_1e21_V_per_m2": 2.5, "asymmetry": 0.0, "isotope": "53Cr", "quadrupole_coupling_size_MHz": 9.07, "highest_NQR_line_MHz": 4.54}, "N": {"Vzz_1e21_V_per_m2": 1.04, "asymmetry": 0.79, "isotope": "14N", "quadrupole_coupling_size_MHz": 0.513, "highest_NQR_line_MHz": 0.487}}}, "ground_state": {"method": "r²SCAN", "program": "dft", "energy_above_hull_meV_per_atom": 12, "magnetic_order": "antiferromagnetic"}, "notes_on_the_results": {"notes": ["By Löwdin's projections, N's p orbital along the axis of Vzz holds 1.46 electrons, and the two across it 1.46 each on average. These counts move charge from anions to cations, so they compare only between sites with like neighbours, and to about 0.03 electron. In our tests an imbalance of under 0.2 electron followed the gradient poorly.", "The gradients are those of the magnetic state, whose order, uneven filling of the orbitals or slight distortion can give a site a gradient or an asymmetry that the structure's symmetry forbids. Where it makes a site's atoms differ, the largest is given. Vzz runs from +1.00 to +1.04 at N. An NQR line leaves out the hyperfine field of that order, which would split it.", "Where the asymmetry is near 1, Vzz's sign and axis say little.", "The remaining notes are on the crystal's structure and ground state.", "Without a U, the gap in r²SCAN of a compound with moments on an open d shell can be several times too narrow."]}, "run_times": {"this_property": ["r²SCAN single point with electric field gradients (32 atoms, 128 k-points, spin-polarised): 88 s on 16 vCPUs (Intel Xeon).", "r²SCAN single point (32 atoms, 128 k-points, spin-polarised): 3.4 min on 16 vCPUs (Intel Xeon).", "Together these used 78 vCPU-minutes."]}}